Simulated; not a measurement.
{"formula": "Sr4AgAu3", "space_group": "Pmm2", "property": "relaxed structure and formation energy", "method": {"name": "r²SCAN", "program": "dft", "known_error": "On alloys and other crystals with few anions or none in our tests, it missed measured formation enthalpies by 0.05 eV per atom and volumes by 1.5% on average. Its competing phases and elements may have used any of our builds. Put on one zero, their energies agreed within 0.13 meV per atom in nine of ten, but about one magnetic run in fifty ended in another state."}, "notes": ["A learned potential took the relaxation's first steps, and DFT finished it. No distortion of lower symmetry was looked for, except any that an order of spins or orbitals brings, so the crystal may be unstable against one.", "The values with spin–orbit coupling rest on a further run, with no atom moved. All the others leave it out.", "The hull is built from a list of measured and predicted phases of these elements, in the same method. Most of those were relaxed by a learned potential and then loosely by DFT, which in a few left the potential's cell as it was.", "In our tests the cohesive energies of 22 transition metals missed by 0.4 eV per atom on average, and a compound carries its elements' errors in proportion.", "The states at the Fermi level are averaged over about 0.1 eV.", "A label such as Sr1 counts that element's sites, in the structure's order.", "The formation energy is relative to fcc Sr (ferromagnetic in r²SCAN, unlike the real metal; the moments lower that metal by about 8 meV per Sr atom), fcc Ag and fcc Au.", "Our list of phases has no other structure of this formula, so none was compared."], "values": {"formation_energy_eV_per_atom": -0.689, "energy_above_hull_meV_per_atom": 2, "cohesive_energy_eV_per_atom": 3.23, "band_gap_eV": 0.0, "states_at_fermi_level_per_eV_per_atom": 0.62, "unenhanced_sommerfeld_coefficient_mJ_per_K2_per_mol_of_atoms": 1.45, "density_g_per_cm3": 7.27, "volume_Å3_per_atom": 29.95, "magnetic_order": "none", "formation_energy_with_spin_orbit_eV_per_atom": -0.688, "band_gap_with_spin_orbit_eV": 0.0, "states_at_fermi_level_with_spin_orbit_per_eV_per_atom": 0.63, "dimensions_of_bonding": 3, "is_polar": true, "nearest_neighbours_Å": {"Ag–Au": 2.9, "Au–Au": 2.97, "Sr–Au": 3.27, "Sr–Ag": 3.31}, "neighbours": {"Sr1": "6 Au (4 at 3.28 and 2 at 3.29 Å), 1 Ag at 3.45 Å and 6 Sr (2 at 3.97 and 4 at 4.15 Å)", "Sr2": "7 Au (4 at 3.29, 2 at 3.33 and 1 at 3.36 Å) and 6 Sr (2 at 3.97 and 4 at 4.10 Å)", "Sr3": "5 Au (1 at 3.27 and 4 at 3.31 Å), 2 Ag at 3.31 Å and 6 Sr (2 at 4.06 and 4 at 4.10 Å)", "Sr4": "4 Ag at 3.31 Å, 3 Au at 3.31 Å and 6 Sr (2 at 4.06 and 4 at 4.15 Å)", "Ag": "2 Au at 2.90 Å (109° apart) and 7 Sr (6 at 3.31 and 1 at 3.45 Å)", "Au1": "2 Ag at 2.90 Å (109° apart) and 7 Sr (6 at 3.31 and 1 at 3.36 Å)", "Au2 and Au3": "2 Au at 2.97 Å (105° apart) and 7 Sr at 3.27 to 3.33 Å"}, "lowest_mixture_of_other_formulas": [{"formula": "SrAu", "space_group": "P2_1/m", "share_of_atoms": 0.5, "formation_energy_eV_per_atom": -0.822, "structure_is_from": "the Materials Project"}, {"formula": "Sr2AgAu", "space_group": "Pmc2_1", "share_of_atoms": 0.5, "formation_energy_eV_per_atom": -0.56, "structure_is_from": "OQMD"}], "energy_above_that_mixture_meV_per_atom": 2}, "structure": {"cell": {"a": 4.347, "b": 4.716, "c": 11.689}, "sites": [["Sr", "1a", 0, 0, 0], ["Sr", "1b", 0, 0.5, 0.2729], ["Sr", "1c", 0.5, 0, 0.4914], ["Sr", "1d", 0.5, 0.5, 0.7741], ["Ag", "1a", 0, 0, 0.705], ["Au", "1b", 0, 0.5, 0.5601], ["Au", "1c", 0.5, 0, 0.2117], ["Au", "1d", 0.5, 0.5, 0.0575]], "relaxed_in": "r²SCAN", "before_relaxation": {"source": "a calculated one from the Alexandria database", "space_group": "Pmm2", "cell": {"a": 4.429, "b": 4.704, "c": 11.763}, "sites": [["Sr", "1a", 0, 0, 0], ["Sr", "1b", 0, 0.5, 0.2732], ["Sr", "1c", 0.5, 0, 0.4921], ["Sr", "1d", 0.5, 0.5, 0.7746], ["Ag", "1a", 0, 0, 0.708], ["Au", "1b", 0, 0.5, 0.5588], ["Au", "1c", 0.5, 0, 0.2135], ["Au", "1d", 0.5, 0.5, 0.0554]]}}, "notes_on_the_results": {"notes": ["The relaxed crystal is itself among the listed phases, one from Alexandria.", "No lower state came from starting with parallel or opposed spins."]}, "run_times": {"relaxation_and_ground_state": ["The learned potential PET-MAD, first guess at the structure, which DFT may not use (8 atoms): 11 s on 4 vCPUs (AMD EPYC).", "r²SCAN single point, 13 runs (8 atoms): from 12 s (128 k-points, light settings) to 32 s (378 k-points) on 4 vCPUs (AMD EPYC), summing to 5.3 min.", "r²SCAN relaxation, 2 runs (8 atoms, 4 steps): 13 s (168 k-points) and 13 s (378 k-points) on 16 vCPUs (AMD EPYC).", "r²SCAN single point with band energies (8 atoms, 196 k-points, bands at 186 k-points): 13 s on 16 vCPUs (AMD EPYC).", "r²SCAN single point with density of states (8 atoms, 108 k-points, 864-point k-mesh for the density of states): 16 s on 16 vCPUs (AMD EPYC).", "r²SCAN+SOC single point with density of states (8 atoms, 108 k-points, 864-point k-mesh for the density of states): 48 s on 16 vCPUs (AMD EPYC).", "Together these used 49 vCPU-minutes."]}}